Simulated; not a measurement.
{"fragment": "Rh(CH2CHCH2)(CH2CHCH)", "formula": "RhC6H9", "face": "RhAl(110)", "about": "Part of a network of reactions for the thermal atomic layer deposition of RhAl on itself. The slab was cut from the crystal at rev-vdW-DF2's lattice (a = 2.990 Å), and is 6.4 Å thick, with its lowest 50% of atoms held and Al and Rh outermost. In rev-vdW-DF2 it had the lowest surface energy of 8 endings of 5 low-index faces that aren't polar, each in its smallest cell, at chemical potentials midway between those of the film's equilibria with its two neighbouring solids. In rev-vdW-DF2's tests of this slab with Cl, CO and an adatom, a finer k-mesh than the energies' moved an energy of adsorption by up to 0.04 eV (2.3%), a wider cell (where the site was the same) by 0.009 eV (0.5%), and more held layers by 0.06 eV (3.7%), where the percentages are of those energies' mean size.", "method": "Plane-wave PAW DFT. rev-vdW-DF2 made the structures and vibrations, from starts that learned potentials proposed, and r²SCAN+rVV10, optB88-vdW and RPBE are single points on those structures. optB88-vdW is close kin to rev-vdW-DF2, so their agreement shows little, and RPBE has no dispersion, so it binds large fragments too weakly. A star marks what is adsorbed. Each fragment is alone in its cell on a clean face, where a film that grows is crowded and rough. Energies are electronic, with no zero-point energy unless they say so. The slab is Al32Rh32, with its lowest 32 atoms held, in a cell of 1.01 nm² by 25 Å, with a dipole correction. Its k-mesh is 2×2 shifted for structures and 3×3 for energies, which are extrapolated from a Gaussian smearing of 0.2 eV. Each energy had a search for lower electronic states. rev-vdW-DF2's also tested for a magnet, and the other methods have spin only where it found one. Free molecules and solids were relaxed in rev-vdW-DF2 too, in cells and meshes of their own, and each method has one cutoff for them and the slab. Atoms count as bonded within 1.22 times the sum of their covalent radii plus 0.1 Å, and hollows of different stacking aren't told apart. Wavenumbers are with the slab held still, so by the reduced mass the stretch of a bond to one of its atoms is too low, by up to about half where that atom is much the lighter.", "search": "The learned potential PET-MAD relaxed 112 starts, which were made by docking it at random sites. It then tried 96 changes to the lowest. Another learned potential relaxed 144 more starts. DFT relaxed 5 of the proposed structures.", "known_errors": ["Against 9 binding energies of H, O and small molecules on Ru, Rh and Ir, derived from measurements, the mean absolute error was 0.33 eV (29% of the mean size) in rev-vdW-DF2, 0.49 (43%) in r²SCAN+rVV10, 0.33 (29%) in optB88-vdW and 0.29 (25%) in RPBE. In rev-vdW-DF2, all of them were too strong. RPBE's error is mostly that of NH₃ and two alkanes, which it binds too weakly or not at all. In rev-vdW-DF2, 7 differences between them of over 0.2 eV (0.61 on average) were 25% off, and 100% had the right sign. So rev-vdW-DF2 missed our pass mark (0.2 eV and 25%, with differences under 50% off and 85% right in sign). Trends between faces are barely tested. No measured case had a halogen, a precursor or a large ligand, or was on Mo or a compound.", "In all 26 whole reactions that were checked against tabulated enthalpies (of metal halides, carbonyls and RuO₄), all four methods put the way from the gaseous precursor to the film too far uphill, by a mean 1.6 to 1.9 eV a molecule (47% to 57% of the mean size). Their spread doesn't show this error, and how it's shared among the steps is unknown.", "A random 75 early fragments were searched again, about three times as hard and from another seed. In rev-vdW-DF2 that found a state over 0.1 eV lower (3% of a mean formation energy) in 6 of them, by at most 0.8 eV. The larger ones among them had had about 50 to 65 starts on PET-MAD, where later ones have 112."], "first_starts_that_became_something_else_on_PET-MAD": {"Rh(CH2CHCH)* + CH2CHCH2*": 2}, "formation_energy_eV": {"reaction": "Rh(solid) + 6 CH4(g) → Rh(CH2CHCH2)(CH2CHCH)* + 7.5 H2(g)", "rev-vdW-DF2": 5.04, "r²SCAN+rVV10": 5.5, "optB88-vdW": 5.04, "RPBE": 6.93, "range": "1.89 eV, 34% of their mean size (0.46 eV without RPBE)", "signs": "agree"}, "in_rev-vdW-DF2": {"bonded": "Rh to 2 Al and 2 Rh; C to 1 Rh (×3)", "bonds_to_the_slab_Å": {"Rh1–Al(s)": [2.4, 2.48], "Rh1–Rh(s)": [2.74, 2.98], "C10–Rh(s)": [2.13], "C12–Rh(s)": [2.36], "C14–Rh(s)": [2.22]}, "own_bonds_Å": {"Rh1–C2": 2.17, "Rh1–C5": 2.16, "C2–C5": 1.42, "Rh1–C7": 2.3, "C5–C7": 1.41, "Rh1–C10": 2.04, "C10–C12": 1.46, "C12–C14": 1.42}, "bader_charge_e": -1.02, "bader_charges_e": {"Rh1": -0.5, "C2": -0.11, "C5": -0.06, "C7": -0.14, "C10": -0.23, "C12": -0.12, "C14": -0.13}, "work_function_eV": {"clean": 5.05, "with_it": 4.2}, "d_band_centre_of_the_bonded_atoms_when_clean_eV": -1.61, "largest_move_of_a_slab_atom_Å": 0.16, "wavenumbers_cm-1": "63 80 88 105 112 147 163 213 294 297 365 386 397 421 492 510 576 688 735 752 819 841 886 897 912 931 940 950 1004 1034 1192 1195 1200 1204 1349 1375 1437 1448 1480 2928 2958 3009 3019 3026 3048 3095 3105 3118", "poses_and_their_eV_above_it_on_the_structures_mesh": [["Rh to 2 Al and 2 Rh; C to 1 Rh (×3)", 0.0], ["Rh to 2 Al and 2 Rh; C to 1 Rh (×3)", 0.1], ["Rh to 2 Al and 2 Rh; C to 1 Rh (×3)", 0.36], ["Rh to 2 Al and 2 Rh; C to 1 Rh (×6)", 0.45], ["Rh to 2 Al and 2 Rh; C to 1 Rh (×3)", 0.48]], "structure_Å": "Rh1 0.00 0.00 1.80; C2 0.17 0.38 3.93; H3 -0.16 -0.57 4.35; H4 1.10 0.78 4.33; C5 -0.78 1.27 3.37; H6 -0.55 2.33 3.26; C7 -1.95 0.76 2.76; H8 -2.68 1.46 2.35; H9 -2.37 -0.20 3.07; C10 1.90 -0.72 1.96; H11 2.03 -1.64 2.55; C12 3.06 0.15 2.06; H13 4.00 -0.33 2.37; C14 3.05 1.57 2.14; H15 3.93 2.08 2.54; H16 2.10 2.06 2.36; Al(s) -1.07 -1.28 -0.02; Al(s) 0.68 1.35 -0.06; Rh(s) -1.92 1.22 -0.13; Rh(s) 1.59 -1.18 -0.09; Rh(s) 3.34 1.21 -0.03"}, "run_times": ["a search for a fragment's poses with the learned potential PET-MAD (80 atoms): 939 s on 16 vCPUs (Intel Xeon).", "relaxations with a learned potential, and not DFT (80 atoms): 29 s on one shared H100.", "rev-vdW-DF2 relaxation of a slab, 6 runs (64 to 80 atoms): 21 to 338 s each on 16 vCPUs (AMD EPYC, Intel Xeon).", "rev-vdW-DF2 single point on a slab, with a search for lower electronic states, 3 runs (64 to 80 atoms): 12 to 1,061 s each on 16 vCPUs (AMD EPYC, Intel Xeon).", "r²SCAN+rVV10 single point on a slab, with a search for lower electronic states, 2 runs (64 to 80 atoms): 72 to 127 s each on 16 vCPUs (AMD EPYC).", "optB88-vdW single point on a slab, with a search for lower electronic states, 2 runs (64 to 80 atoms): 21 to 33 s each on 16 vCPUs (AMD EPYC).", "RPBE single point on a slab, with a search for lower electronic states, 2 runs (64 to 80 atoms): 18 to 22 s each on 16 vCPUs (AMD EPYC).", "rev-vdW-DF2 force constants of an adsorbate by finite differences in the DFT code, 3 runs (80 atoms): 226 to 1,198 s each on 16 vCPUs (AMD EPYC, Intel Xeon)."]}